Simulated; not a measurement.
{"formula": "Bi4Te3S3", "space_group": "R3m", "property": "phonon spectrum", "method": {"name": "harmonic phonons by finite displacements in r²SCAN+rVV10", "program": "The DFT code for the forces and phonopy 4.13 for the interpolation, with our own scripts for the force constants and sums", "known_error": "In our tests of r²SCAN on insulators without moments, the highest optical frequency at Γ, without any longitudinal shift, was typically 1.3% from the measured one (91 crystals) and the entropy at 298 K 1.2% (62), with nine in ten within about 6 and 4%, but one soft polar mode was 30% too low."}, "notes": ["The force constants are from frozen waves at 4 distinct wavevectors, on a superlattice that is at least 8 Å across.", "The LO–TO splitting is from Born charges and ε∞ found by perturbation theory with r²SCAN.", "The sums over the modes are given whether or not the crystal survives to each temperature, and leave out anharmonicity and thermal expansion.", "An instability between the calculated wavevectors could be missed, as could a weak one to a uniform strain.", "The Debye temperature is that of a Debye spectrum with the same mean frequency, and can lie far from the usual one, which rests on the sound waves.", "The dispersion's lines are in the reciprocal axes of the conventional cell, and run from Γ up to the wave that doubles the primitive cell. A point with * is interpolated, which is least sure for the lowest branches, and can make a real mode imaginary. At ζ = 0 the longitudinal modes have their shift for that direction. On a superlattice under 10 Å across, a low mode with * can be off by half or more, as one was in our test of HfVGe.", "Wavevectors q are in the reciprocal axes of the conventional cell.", "The vibrations are calculated without spin–orbit coupling, which can shift them with such heavy atoms.", "The remaining notes are on the crystal's structure and ground state.", "Without spin–orbit coupling, the gap in r²SCAN+rVV10 of a compound of Pb, Bi or Po can be far wider than the real one, as it is in PbTe and Bi₂Te₃.", "With spin–orbit coupling a gap in r²SCAN+rVV10 is usually too narrow, so it needn't be nearer the real one than the gap without."], "caution": "Some of these results are doubtful; see the notes after them.", "values": {"has_imaginary_modes": false, "highest_frequency_cm-1": 239, "optical_frequencies_at_gamma_cm-1": [15, 15, 26, 35, 35, 36, 36, 59, 69, 84, 84, 96, 96, 113, 113, 133, 133, 154, 160, 165, 168, 168, 206, 211, 211, 232, 238], "frequencies_at_zone_boundary_cm-1": {"q = (0, 0, 3/2)": [10, 10, 11, 11, 17, 18, 35, 35, 36, 36, 61, 68, 90, 90, 91, 91, 113, 113, 133, 133, 155, 160, 165, 167, 167, 211, 211, 229, 235, 239], "q = (1/2, 0, 1/2)": [41, 42, 45, 46, 48, 48, 50, 55, 61, 68, 78, 81, 93, 94, 100, 105, 109, 120, 128, 130, 132, 145, 148, 163, 168, 176, 180, 194, 198, 236], "q = (0, 1/2, 1)": [41, 42, 45, 46, 48, 48, 50, 55, 61, 68, 78, 81, 90, 97, 100, 105, 108, 119, 128, 128, 134, 145, 148, 163, 168, 176, 180, 194, 198, 236]}, "dispersion_cm-1": {"(ζ, 0, 0)": {"ζ = 0": [0, 0, 0, 15, 15, 26, 35, 35, 36, 37, 59, 69, 84, 96, 96, 113, 113, 121, 133, 154, 154, 160, 165, 167, 206, 207, 211, 216, 232, 238], "ζ = 3/4*": [33, 37, 37, 40, 42, 43, 46, 53, 59, 59, 71, 80, 103, 107, 109, 119, 121, 124, 141, 145, 147, 149, 158, 176, 181, 187, 191, 204, 210, 234], "ζ = 3/2": [41, 42, 45, 46, 48, 48, 50, 55, 61, 68, 78, 81, 90, 97, 100, 105, 108, 119, 128, 128, 134, 145, 148, 163, 168, 176, 180, 194, 198, 236]}, "(ζ, ζ, 0)": {"ζ = 0": [0, 0, 0, 15, 15, 26, 35, 35, 36, 37, 59, 69, 84, 96, 96, 113, 113, 121, 133, 154, 154, 160, 165, 167, 206, 207, 211, 216, 232, 238], "ζ = 1/3*": [39, 40, 40, 51, 51, 54, 55, 57, 72, 74, 86, 89, 111, 113, 113, 114, 116, 117, 129, 131, 132, 144, 154, 155, 156, 165, 169, 188, 190, 200], "ζ = 1/2": [41, 42, 45, 46, 48, 48, 50, 55, 61, 68, 78, 81, 90, 97, 100, 105, 108, 119, 128, 128, 134, 145, 148, 163, 168, 176, 180, 194, 198, 236]}, "(0, 0, ζ)": {"ζ = 0": [0, 0, 0, 15, 15, 26, 35, 35, 36, 36, 59, 69, 84, 84, 96, 96, 113, 113, 133, 133, 155, 160, 165, 167, 167, 211, 211, 229, 235, 239], "ζ = 3/4*": [6, 6, 9, 14, 14, 23, 35, 35, 36, 36, 60, 69, 86, 86, 94, 94, 113, 113, 133, 133, 155, 160, 165, 167, 167, 211, 211, 229, 235, 239], "ζ = 3/2": [10, 10, 11, 11, 17, 18, 35, 35, 36, 36, 61, 68, 90, 90, 91, 91, 113, 113, 133, 133, 155, 160, 165, 167, 167, 211, 211, 229, 235, 239]}}, "density_of_states": {"bin_width_cm-1": 20, "percent_of_modes": [0, 7, 21, 8, 4, 15, 10, 11, 8, 8, 4, 3]}, "mean_frequency_cm-1": 112, "mean_frequency_by_element_cm-1": {"Bi": 73, "Te": 101, "S": 174}, "debye_temperature_of_the_mean_frequency_K": 214, "widest_gap_cm-1": 0, "zero_point_energy_meV_per_atom": 20.7, "vibrational_free_energy_meV_per_atom": {"50 K": 19, "100 K": 12, "200 K": -18, "298 K": -59, "600 K": -228, "1000 K": -513}, "vibrational_entropy_J_per_K_mol_atoms": {"50 K": 8.7, "100 K": 20.0, "200 K": 35.1, "298 K": 44.7, "600 K": 61.8, "1000 K": 74.5}, "isochoric_heat_capacity_J_per_K_mol_atoms": {"50 K": 12.5, "100 K": 19.7, "200 K": 23.4, "298 K": 24.2, "600 K": 24.8, "1000 K": 24.9}, "isochoric_specific_heat_at_298_K_J_per_g_K": 0.184, "mean_on_site_force_constant_N_per_m": {"Bi": 86, "Te": 86, "S": 59}, "rms_displacement_along_one_axis_at_298_K_Å": {"Bi": 0.117, "Te": 0.109, "S": 0.112}, "rms_displacement_along_one_axis_at_0_K_Å": {"Bi": 0.038, "Te": 0.04, "S": 0.058}, "rms_displacement_by_axis_at_298_K_Å": {"Bi": {"c": 0.131, "perpendicular to c": 0.109}, "Te": {"c": 0.121, "perpendicular to c": 0.103}, "S": {"c": 0.118, "perpendicular to c": 0.109}}}, "structure": {"cell": {"a": 4.197, "c": 59.633}, "sites": [["Bi", "3a", 0, 0, 0], ["Bi", "3a", 0, 0, 0.1013], ["Bi", "3a", 0, 0, 0.4937], ["Bi", "3a", 0, 0, 0.6072], ["Te", "3a", 0, 0, 0.1907], ["Te", "3a", 0, 0, 0.4046], ["Te", "3a", 0, 0, 0.9103], ["S", "3a", 0, 0, 0.3038], ["S", "3a", 0, 0, 0.689], ["S", "3a", 0, 0, 0.7979]], "relaxed_in": "r²SCAN+rVV10", "starting_structure": "a calculated one from the Materials Project"}, "ground_state": {"method": "r²SCAN+rVV10", "program": "dft", "energy_above_hull_meV_per_atom": 14, "magnetic_order": "none"}, "notes_on_the_results": {"notes": ["The optical frequencies at Γ are without the shift of the longitudinal modes, which takes none above the highest.", "The zone's boundary is listed only where a wave doubles the cell. The softest mode there has 65% of its kinetic energy on Bi and 30% on Te, and moves the atoms mostly perpendicular to c.", "The spectrum has no gap wider than 6 cm⁻¹.", "The displacements are rough, since they rest on long waves that slide layers, chains or molecules past one another."]}, "run_times": {"this_property": ["r²SCAN+rVV10 single point (10 atoms, 200 k-points): 30 s on 4 vCPUs (AMD EPYC).", "r²SCAN+rVV10 single point, 70 runs: from 15 s (10 atoms, 200 k-points) to 1.8 min (20 atoms, 100 k-points) on 16 vCPUs, summing to 51 min.", "r²SCAN DFPT permittivity and Born charges with their ground state (10 atoms, 169 k-points, 392-point k-mesh for the density and further k-points of its own for the field's response): 48 min on 4 vCPUs (AMD EPYC 7R43).", "phonopy, phonon spectrum and thermal properties from given force constants (10 atoms): 2 s on 4 vCPUs (AMD EPYC).", "phonopy, phonon density of states from given force constants (10 atoms): 2 s on 4 vCPUs (AMD EPYC).", "phonopy, phonon dispersion from given force constants (10 atoms): 2 s on 4 vCPUs (AMD EPYC).", "Together these used 17 vCPU-hours."]}}